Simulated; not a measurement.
{"step": "Ru(acac)(CO)* → Ru(acac)* + CO*", "abbreviations": {"acac": "acetylacetonate, C5H7O2"}, "face": "Ru(0001)", "about": "Part of a network of reactions for the thermal atomic layer deposition of Ru on itself. The slab was cut from the crystal at rev-vdW-DF2's lattice (a = 2.711, c = 4.276 Å), and is 6.4 Å thick, with its lowest 50% of atoms held. In rev-vdW-DF2's tests of this slab with Cl, CO and an adatom, a finer k-mesh than the energies' moved an energy of adsorption by up to 0.01 eV (0.5%), a wider cell (where the site was the same) by 0.01 eV (0.6%), and more held layers by 0.07 eV (3.3%), where the percentages are of those energies' mean size.", "method": "Plane-wave PAW DFT in our DFT code. rev-vdW-DF2 made the structures and vibrations, from starts that learned potentials proposed, and r²SCAN+rVV10, optB88-vdW and RPBE are single points on those structures. optB88-vdW is close kin to rev-vdW-DF2, so their agreement shows little, and RPBE has no dispersion, so it binds large fragments too weakly. A star marks what is adsorbed. Each fragment is alone in its cell on a clean face, where a film that grows is crowded and rough. Energies are electronic, with no zero-point energy unless they say so. The slab is Ru100, with its lowest 50 atoms held, in a cell of 1.59 nm² by 27.5 Å, with a dipole correction. Its k-mesh is 2×2 shifted for structures and 3×3 shifted for energies, which are extrapolated from a Gaussian smearing of 0.2 eV. Each energy had a search for lower electronic states. rev-vdW-DF2's also tested for a magnet, and the other methods have spin only where it found one. Wavenumbers are with the slab held still, so by the reduced mass the stretch of a bond to one of its atoms is too low, by up to about half where that atom is much the lighter. Reactants and products are each at their lowest found, and apart, from runs that aren't among those timed here. Atoms count as bonded within 1.22 times the sum of their covalent radii plus 0.1 Å, and hollows of different stacking aren't told apart.", "search": "The learned potential PET-MAD began 18 scans and 40 guesses with the bonds half made, and refined the lowest, which it also tried at 24 other places. Another learned potential climbed from 32 copies of the lowest tops. DFT tried 3 of the lowest paths, and a lower one may exist. Moves between sites and conformers are taken to be faster than the step. One calculator jumped between all these structures, which is the likely cause of any warning on its trajectory's energy.", "known_errors": ["Against 15 barriers of small molecules on Ru, Rh, Ir and NiAl, derived from measurements (three are those of functionals that match molecular beams, one of them RPBE), the mean absolute error was 0.41 eV (46% of the mean size) in rev-vdW-DF2, 0.50 (55%) in r²SCAN+rVV10, 0.35 (39%) in optB88-vdW and 0.16 (18%) in RPBE. On average rev-vdW-DF2 put the 7 from the gas 0.56 eV (77%) too low, the 5 splittings on the surface 0.29 eV (31%) too low and the 3 recombinations 0.28 eV (22%) too high. In rev-vdW-DF2, 29 differences between them of over 0.2 eV (0.87 on average) were 58% off, and 86% had the right sign. So rev-vdW-DF2 missed our pass mark (0.2 eV and 25%, with differences under 50% off and 85% right in sign). RPBE met it. Trends between faces are barely tested. No measured case had a halogen, a precursor or a large ligand, or was on Mo or a silicide.", "In all 26 whole reactions that were checked against tabulated enthalpies (of metal halides, carbonyls and RuO₄), all four methods put the way from the gaseous precursor to the film too far uphill, by a mean 1.6 to 1.9 eV a molecule (47% to 57% of the mean size). Their spread doesn't show this error, and how it's shared among the steps is unknown.", "A random 162 steps were searched again on PET-MAD alone, about three times as hard and from another seed. In rev-vdW-DF2 its top was over 0.1 eV lower (about 14% of a typical barrier) in 24, and that much higher in 11. Only 10 of the lower ones were converged saddles that lead to the products, and those were at most 0.5 eV lower.", "As a test of the program alone, VASP made r²SCAN+rVV10 single points on the same structures for 1099 steps of smaller fragments without spin. Its barriers differed from our DFT code's by a mean 0.004 eV (0.6% of their mean size), and by at most 0.03."], "outcome": "The top is a saddle that was converged on DFT's forces, with a negative curvature along its mode. DFT relaxations from its two sides gave the structures before and after it. Those could stop at 0.05 eV/Å, so either may be a shelf and no true minimum.", "top_above_the_reactants_eV": {"rev-vdW-DF2": 0.18, "r²SCAN+rVV10": 0.08, "optB88-vdW": 0.27, "RPBE": 0.83, "range": "0.75 eV, 221% of their mean size (0.19 eV without RPBE)"}, "reaction_energy_eV": {"rev-vdW-DF2": 0.16, "r²SCAN+rVV10": 0.18, "optB88-vdW": 0.14, "RPBE": 0.0, "range": "0.18 eV, 150% of their mean size (0.04 eV without RPBE)", "signs": "too near zero to tell"}, "rates": {"about": "By transition-state theory, at kT/h over the highest in free energy of the top and the two sides, with no tunnelling, diffusion or count of equivalent paths. Where two fragments meet, a constant is per site, and is to be multiplied by both coverages. The adsorbate's atoms vibrate harmonically on a rigid slab, with imaginary modes and those under 50 cm⁻¹ raised to that, which understates the entropy of what is loosely bound.", "°C": [200, 300, 400], "forward": {"rev-vdW-DF2_zero_point_change_to_the_top_eV": -0.07, "rev-vdW-DF2_prefactor_over_the_top_at_300_°C_per_s": "5.2e+11", "log10_rate_constant_per_s": {"rev-vdW-DF2": [10.5, 10.7, 10.9], "r²SCAN+rVV10": [11.6, 11.6, 11.6], "optB88-vdW": [9.5, 9.9, 10.2], "RPBE": [3.5, 5.0, 6.0], "range": [8.1, 6.6, 5.6], "range_without_RPBE": [2.1, 1.7, 1.4]}}, "backward": {"rev-vdW-DF2_zero_point_change_to_the_top_eV": -0.05, "rev-vdW-DF2_prefactor_over_the_top_at_300_°C_per_s": "7.6e+10", "log10_rate_constant_per_s": {"rev-vdW-DF2": [11.3, 11.2, 11.2], "r²SCAN+rVV10": [12.5, 12.2, 12.0], "optB88-vdW": [10.1, 10.3, 10.3], "RPBE": [2.6, 4.1, 5.1], "range": [9.9, 8.1, 6.9], "range_without_RPBE": [2.4, 1.9, 1.7]}}}, "in_rev-vdW-DF2": {"apart": {"Ru(acac)(CO)*": "Ru to 3 Ru; O to 1 Ru; C to 1 Ru", "Ru(acac)*": "Ru to 3 Ru; O to 1 Ru", "CO*": "C to 1 Ru"}, "along_the_path": {"before": {"eV_against_the_top_on_the_structures_mesh": -0.02, "parting_Ru1–C16_Å": 2.08, "bonded": "Ru to 4 Ru; C to 1 Ru (×3); O to 1 Ru"}, "top": {"eV_against_the_top_on_the_structures_mesh": 0.0, "parting_Ru1–C16_Å": 2.34, "bonded": "Ru to 4 Ru; C to 1 Ru (×3); O to 1 Ru"}, "after": {"eV_against_the_top_on_the_structures_mesh": -0.06, "parting_Ru1–C16_Å": 3.04, "bonded": "Ru to 4 Ru; C to 1 Ru (×3); O to 1 Ru"}}, "at_the_top": {"bonds_to_the_slab_Å": {"Ru1–Ru(s)": [2.29, 2.46, 2.78, 2.94], "C6–Ru(s)": [2.26], "O7–Ru(s)": [2.13], "C8–Ru(s)": [2.27], "C16–Ru(s)": [1.94]}, "own_bonds_Å": {"C2–C6": 1.51, "Ru1–O7": 2.06, "C6–O7": 1.38, "C6–C8": 1.44, "C8–C10": 1.46, "C10–C11": 1.5, "Ru1–O15": 2.13, "C10–O15": 1.26, "Ru1–C16": 2.34, "C16–O17": 1.18}, "bader_charge_e": -0.55, "bader_charges_e": {"Ru1": 0.55, "C2": 0.01, "C6": 0.43, "O7": -1.0, "C8": -0.13, "C10": 0.82, "C11": 0.01, "O15": -1.09, "C16": 0.73, "O17": -1.09}, "work_function_eV": {"clean": 5.29, "with_it": 4.75}, "d_band_centre_of_the_bonded_atoms_when_clean_eV": -1.46, "largest_move_of_a_slab_atom_Å": 0.22, "wavenumbers_cm-1": "90i 51 70 87 97 108 119 148 166 184 214 236 251 268 274 294 332 387 395 411 423 490 549 576 641 791 832 895 957 978 985 999 1099 1184 1229 1336 1338 1360 1375 1405 1425 1447 1486 1825 2638 2920 2935 3006 3036 3043 3049", "structure_Å": "Ru1 0.00 0.00 1.76; C2 -4.18 -0.65 2.72; H3 -4.46 -1.56 2.12; H4 -3.92 -1.08 3.71; H5 -5.05 0.00 2.81; C6 -2.98 0.07 2.17; O7 -1.88 -0.77 2.13; C8 -2.84 1.49 2.41; H9 -3.77 1.99 2.70; C10 -1.67 2.10 3.02; C11 -1.84 3.43 3.70; H12 -2.66 4.01 3.26; H13 -2.08 3.25 4.77; H14 -0.91 4.00 3.66; O15 -0.54 1.54 3.14; C16 2.20 0.70 2.11; O17 2.57 0.61 3.22; Ru(s) -1.79 -1.28 0.06; Ru(s) 1.08 -1.39 0.04; Ru(s) -0.45 1.31 -0.07; Ru(s) 2.26 1.08 0.21; Ru(s) -3.16 1.14 0.19"}}, "notes": ["Whatever has over nine atoms other than H is in a wider cell than the rest. Each energy is taken against its own cell's clean slab.", "In r²SCAN+rVV10 the top lies below the reactants or the products, so the barrier is only the rise to the higher of those."], "run_times": ["a search for a fragment's poses with the learned potential PET-MAD (117 atoms): 471 s on 16 vCPUs (AMD EPYC).", "a search for a step's saddles with the learned potential PET-MAD (117 atoms): 1,244 s on 16 vCPUs (AMD EPYC).", "rev-vdW-DF2 search for a saddle and its ends in our DFT code, with the learned potential PET-MAD choosing the steps, 2 runs (117 atoms): 716 to 1,070 s each on 16 vCPUs (AMD EPYC).", "rev-vdW-DF2 relaxation of a slab in our DFT code (100 atoms): 82 s on 16 vCPUs (AMD EPYC).", "rev-vdW-DF2 single point on a slab in our DFT code, with a search for lower electronic states, 3 runs (100 to 117 atoms): 43 to 1,062 s each on 16 vCPUs (AMD EPYC).", "r²SCAN+rVV10 single point on a slab in our DFT code, with a search for lower electronic states, 2 runs (100 to 117 atoms): 330 to 640 s each on 16 vCPUs (AMD EPYC).", "optB88-vdW single point on a slab in our DFT code, with a search for lower electronic states, 2 runs (100 to 117 atoms): 94 to 115 s each on 16 vCPUs (AMD EPYC).", "RPBE single point on a slab in our DFT code, with a search for lower electronic states, 2 runs (100 to 117 atoms): 73 to 89 s each on 16 vCPUs (AMD EPYC).", "searches for saddles and their ends with a learned potential, and not DFT (117 atoms): 26 s on one shared H100.", "rev-vdW-DF2 force constants of an adsorbate by finite differences in our DFT code, 3 runs (117 atoms): 1,193 to 1,509 s each on 16 vCPUs (AMD EPYC)."]}